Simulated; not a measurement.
{"property": "capture of carriers at a defect's level", "host": "monoclinic HfO₂", "formula": "HfO2", "space_group": "P2_1/c", "defect": "Bi on a site of Hf", "symbol": "Bi_Hf", "level": "(+1/0)", "series": ["Capture at the levels of Bi_Hf in monoclinic HfO₂", "Capture at the (+1/0) level of Bi_Hf in monoclinic HfO₂, alone and with a neighbouring defect", "Capture at the (+1/0) level of defects on a site of Hf in monoclinic HfO₂", "Capture at the (+1/0) level of Bi on a cation's site, in several hosts"], "method": "Every value is calculated by DFT, and not measured, in our plane-wave PAW DFT code. Each is under its method's name: the screened hybrid HSE06; DD-r²SCAN, which is r²SCAN with a share of 1/ε∞ = 0.22 of unscreened exact exchange; the middle-range hybrid HISS; or plain r²SCAN, whose gap is too narrow. The cell has 144 sites, on r²SCAN's lattice, with one mean-value k-point and smooth cutoffs centred on 510 eV (HSE06 and HISS) and 540 eV (DD-r²SCAN and r²SCAN). Each charge's start came from a search of many sites, shapes and spins in r²SCAN and HSE06. HSE06 relaxed those starts. To find two states that a downhill path joins, one charge's structure is then given the other charge and relaxed. Each method relaxed both states at those spins, and followed each along the line through the minima, with closed shells kept unpolarised. Lower electronic states were searched for at both minima's structures, and not at the other points. The points take a looser SCF tolerance than the default, which moved a test's energy by under 0.2 meV. Where the carrier leaves its orbital on the defect, the difference of the two curves is extended as a straight line. Levels have Kumagai and Oba's correction (Phys. Rev. B 89, 195205), and count from that method's own band edges. The ions beyond the cell are added, as a second vibration that a point charge displaces, to the relaxation energies, Huang–Rhys factors, light, barriers and cross-sections. Cross-sections follow Alkauskas, Yan and Van de Walle (Phys. Rev. B 90, 075202), on each method's anharmonic curves. All take HSE06's electron–phonon coupling with the bands within 26 meV of the edge, uncorrected for the cell's charge, and a point charge's Sommerfeld factor at HSE06's harmonic mean mass. That analysis is by our own code. There is no spin–orbit coupling, dispersion term, vibrational entropy or narrowing of the gap by vibrations.", "lab_check": {"result": "This kind missed most of the marks that were set before it was compared with measurements. Only its levels passed. The figures are HSE06's, mostly for Si, Ge and GaN, and no gate oxide or silicon nitride was checked.", "levels": "Passed in HSE06 and DD-r²SCAN, and missed in the other two. 55 of 57 were found, and missed by 0.13 eV on average (10% of the gap), and by up to 0.67. DD-r²SCAN's missed by 0.13, HISS's by 0.18 and r²SCAN's by 0.28. Differences within a host missed by 0.14 eV, which is 90% of their mean size, though those over 0.2 eV had the right sign in 93% of pairs. The only three in oxides (Ga₂O₃ and ZnO) were all about 0.4 eV too shallow (34 to 71% of their depth). HSE06's gaps of GaN and AlN are 8% too narrow, and the other hybrids' 5 to 16% too wide. Oxides' gaps may be further off.", "relaxation_energies": "Missed. 20 were too large by 0.17 eV on average (53% of the measured mean), as an offset and not a factor, and the other hybrids' were larger still. In GaN about 0.07 eV of that comes from how the measured ones are defined. Changes within a host were good to 28%, and those over 0.1 eV had the right sign in 96% of pairs. Ten phonon energies were 37% too low, largely as they leave out the ions beyond the cell.", "light": "Missed. All 16 energies were too low, by 0.45 eV on average (17%; DD-r²SCAN's missed by 12% and HISS's by 11%) and by up to 1.3 in ZnO, though changes over 0.2 eV within a host all had the right sign. Ten widths in GaN were within 11% on average, but their order was unreliable.", "cross_sections": "Missed badly. 30 of 44 got a value. The 16 that release under three times their relaxation energy were off by a median factor of 10, and by up to 10⁵. The other 14 were off by a median factor of about 6,000, and by up to 10¹⁰ or more, nearly all too low, as were all 7 at attractive centres.", "barriers": "Missed. The cross-sections' own had a value for only 11, which missed by 0.02 eV on average, or as much as their size. Of the 16 classical barriers on the curves, 8 were under 0.1 eV, and the rest were 0.12 to 2.3 eV. So a high barrier or a small cross-section here doesn't show that the real capture is slow."}, "known_error": "A random sample, of 69 levels of 25 defects, was repeated in HSE06 in a cell about twice as large, at one k-point. In gaps over 2 eV the levels moved by 0.3% of the gap on average, the relaxation energies by 1.5% of their mean and the barriers by 5% of theirs. In narrower gaps those were 1.3%, 7% and 27%, the last mostly in a few cases. Cross-sections typically moved under twofold, but at worst by over 10⁵ (in Ge). By the later, fuller set of those repeats, about one in nine distances between the minima, and one in seven Huang–Rhys factors, moved by 10% or more. Searching 26 crossings in all coordinates changed their barriers by about 20% of their mean, and lowered 5 by over 0.1 eV. In a small cell, VASP's HSE06 repeated 172 sums of the two relaxation energies to 0.3% of their mean in the wider gaps, and to 0.5% in the narrower. In one more it ended in another electronic state, and was 55% higher. A barrier that rests on an extended curve is rough. Searching 47 defects again, with three times the random moves, found a state that was over 0.1 eV lower at 5 of their 154 stable charges (3%), all in oxides.", "definitions": "Q is the mass-weighted distance along the straight line from the higher charge's minimum (x = 0) to the lower's (x = 1). A charge's relaxation energy is its energy at the other's structure above its own minimum. Its phonon energy is from the cell's curvature along Q about that minimum, and its Huang–Rhys factor counts the phonons in its relaxation. A barrier on the curves is the least classical energy at which the two states meet, with the carrier at its band's edge. Tunnelling or a crossing off the line can make a real activation energy far lower, and a repulsive centre's field adds to it. Marcus's is (released − λ)²/4λ, for the mean relaxation energy λ, where the two are within twofold. A capture is inverted if it releases more than the final charge's relaxation energy. Light's energies are vertical ones, between the level and that band's edge. They're given where they lie in the gap and both charges keep the carrier on the defect, and don't show that it glows. A width is at half height, for a Gaussian. It takes one vibration along the line for all those in the cell, and so is narrower than they would give wherever soft and stiff ones both take part. A cross-section is for direct capture by many phonons alone, into one final structure, and is the coefficient over √(3kT/m), with the density-of-states mass. It leaves out capture through excited or hydrogen-like states, other vibrations, Auger capture and light, so a real one can be far larger. The carrier is taken to be in its band, though many oxides trap holes by themselves. A host's atom between the sites, with an empty site beside it, has sometimes just swung aside by about 1 Å, with its bonds whole. A small v is a vacancy.", "notes_with_values_in_HSE06_unless_they_name_another_method": ["In this host HSE06 traps a hole with no defect, about 0.11 eV from its band's edge. So a defect binds one only by as much as its level is deeper than that.", "Some of these results are doubtful; see the notes after them."], "band_gap_eV": {"HSE06": 5.72, "DD-r²SCAN": 6.58, "HISS": 6.58, "r²SCAN": 4.59}, "level_above_valence_band_eV": {"HSE06": 2.14, "DD-r²SCAN": 2.57, "HISS": 2.73, "r²SCAN": 1.38}, "distance_between_the_minima_u½Å": {"HSE06": 1.58, "DD-r²SCAN": 1.62, "HISS": 1.66, "r²SCAN": 1.5}, "longest_move_of_an_atom_Å": {"HSE06": 0.13, "DD-r²SCAN": 0.14, "HISS": 0.15, "r²SCAN": 0.12}, "part_of_each_relaxation_energy_from_ions_beyond_the_cell_eV": 0.28, "states": [{"charge": 1, "net_spin_μB": 0, "structure_in_HSE06": "One Bi lies on a 7-fold site of Hf, with 7 O at 2.06 to 2.31 Å.", "relaxation_energy_eV": {"HSE06": 1.05, "DD-r²SCAN": 1.11, "HISS": 1.2, "r²SCAN": 0.91}, "phonon_energy_meV": {"HSE06": 54, "DD-r²SCAN": 55, "HISS": 56, "r²SCAN": 51}, "Huang_Rhys_factor": {"HSE06": 18.0, "DD-r²SCAN": 18.0, "HISS": 20.0, "r²SCAN": 16.0}}, {"charge": 0, "net_spin_μB": 1, "structure_in_HSE06": "One Bi lies on a 7-fold site of Hf, with 7 O at 2.11 to 2.41 Å.", "relaxation_energy_eV": {"HSE06": 1.15, "DD-r²SCAN": 1.21, "HISS": 1.31, "r²SCAN": 1.02}, "phonon_energy_meV": {"HSE06": 52, "DD-r²SCAN": 52, "HISS": 53, "r²SCAN": 50}, "Huang_Rhys_factor": {"HSE06": 20.0, "DD-r²SCAN": 21.0, "HISS": 23.0, "r²SCAN": 18.0}}], "electron_capture": {"reaction": "Bi_Hf(+1) + e⁻ → Bi_Hf(0)", "centre": "attractive", "energy_released_eV": {"HSE06": 3.58, "DD-r²SCAN": 4.01, "HISS": 3.85, "r²SCAN": 3.21}, "Marcus's_barrier_eV": {"HSE06": 1.4, "DD-r²SCAN": 1.76, "HISS": 1.34, "r²SCAN": 1.31}, "emitted_light_eV": {"HSE06": 2.43, "DD-r²SCAN": 2.8, "HISS": 2.54, "r²SCAN": 2.19}, "its_width_at_0_K_eV": {"HSE06": 0.64, "DD-r²SCAN": 0.66, "HISS": 0.68, "r²SCAN": 0.6}, "absorbed_light_that_frees_the_carrier_eV": {"HSE06": 4.64, "DD-r²SCAN": 5.12, "HISS": 5.05, "r²SCAN": 4.11}, "doubts_on_the_cross_section": "In HSE06 the capture releases over three times its relaxation energy, where one vibration gives far too little, and other routes usually take over. An attractive centre often captures much faster through its hydrogen-like states.", "direct_multiphonon_cross_section_at_300_K_cm²": {"HSE06": 8.7e-24, "DD-r²SCAN": "under 1e-24", "HISS": 1.2e-23, "r²SCAN": 8.1e-23}, "in_HSE06": {"coupling_eV_per_u½Å": 0.022, "coupling_taken_at": "Bi_Hf(0)", "Sommerfeld_factor_at_300_K": 10.0, "coefficient_at_300_K_cm³_per_s": 8.2e-17, "cross_section_cm²": {"150 K": 2.2e-24, "450 K": 9e-23}, "its_activation_energy_near_300_K_eV": 0.11}}, "hole_capture": {"reaction": "Bi_Hf(0) + h⁺ → Bi_Hf(+1)", "centre": "neutral", "energy_released_eV": {"HSE06": 2.14, "DD-r²SCAN": 2.57, "HISS": 2.73, "r²SCAN": 1.38}, "barrier_on_the_curves_eV": {"r²SCAN": 0.08}, "Marcus's_barrier_eV": {"HSE06": 0.24, "DD-r²SCAN": 0.43, "HISS": 0.43, "r²SCAN": 0.05}, "emitted_light_eV": {"HSE06": 1.08, "DD-r²SCAN": 1.46, "HISS": 1.52, "r²SCAN": 0.47}, "its_width_at_0_K_eV": {"HSE06": 0.56, "DD-r²SCAN": 0.58, "HISS": 0.6}, "absorbed_light_that_frees_the_carrier_eV": {"HSE06": 3.29, "DD-r²SCAN": 3.78, "HISS": 4.03, "r²SCAN": 2.4}, "doubts_on_the_cross_section": "The coupling along the line is very weak, as it is where symmetry forbids it, so other vibrations, or a band just past the edge, may carry the capture. With the coupling at Bi_Hf(0) instead, HSE06 gives 1e-21 cm².", "direct_multiphonon_cross_section_at_300_K_cm²": {"HSE06": 9.9e-20, "DD-r²SCAN": 1.1e-21, "HISS": 1e-21, "r²SCAN": 1.6e-17}, "its_range_among_the_hybrids_in_decades": 2.0, "in_HSE06": {"coupling_eV_per_u½Å": 0.0028, "coupling_taken_at": "Bi_Hf(+1)", "Sommerfeld_factor_at_300_K": 1.0, "coefficient_at_300_K_cm³_per_s": 6.5e-13, "cross_section_cm²": {"150 K": 6.4e-20, "450 K": 2.2e-19}, "its_activation_energy_near_300_K_eV": 0.04}}, "agreement_between_methods": {"the_level_lies": {"in the gap's lower half": "HSE06, DD-r²SCAN, HISS and r²SCAN"}, "the_lower_barrier_on_the_curves_is": {"the hole's": "HSE06, DD-r²SCAN, HISS and r²SCAN"}, "the_electron's_capture_is": {"inverted": "HSE06, DD-r²SCAN, HISS and r²SCAN"}, "the_hole's_capture_is": {"inverted": "HSE06, DD-r²SCAN, HISS and r²SCAN"}, "range_of_λ_among_the_hybrids_as_percent_of_its_mean": 13}, "atoms_in_HSE06": {"orbital_that_takes_the_carrier": "By Löwdin's projections at x = 0.5 and one k-point, which can make like atoms differ, it has 33% on Bi1 (mostly s), 10% on O3 (mostly p), 8% on O1 (mostly p), 8% on O2 (mostly p), 7% on O5 (mostly p) and 6% on O4 (mostly p), and 2% on the half of the atoms that is furthest from the defect.", "bonds_and_near_distances_that_change_most_Å_from_+1_to_0": ["O5–Bi1 2.144 → 2.290", "O3–Bi1 2.118 → 2.252", "O6–Bi1 2.208 → 2.328", "O7–Bi1 2.310 → 2.409", "Hf1–O3 2.299 → 2.201", "O4–Bi1 2.129 → 2.191"], "columns": "atom | place at x = 0, in Å from the defect's middle | move to x = 1, in Å | moments at x = 0 and 1, in μB | Bader charges likewise", "nearest_atoms": ["Bi1 | 0.00 0.00 0.00 | 0.03 0.00 -0.01 | 0.00 0.23 | 2.73 2.35", "O6 | -1.09 -1.52 1.17 | -0.07 -0.07 0.04 | 0.00 0.06 | -1.34 -1.36", "O7 | -1.16 1.08 -1.69 | -0.04 0.05 -0.06 | 0.00 0.06 | -1.35 -1.37", "Hf1 | 0.43 -3.01 -2.65 | -0.02 0.01 0.00 | 0.00 0.01 | 2.77 2.77"]}, "curves_in_HSE06": {"columns": "x | Q in u½Å | the cell's energy in eV above its own minimum, of Bi_Hf(+1) | of Bi_Hf(0). Brackets mark a point that the curve leaves out, as one charge's electrons are changing their state there or before it, and a dash one that wasn't obtained.", "points": ["-1.57 | -2.47 | 2.624 | (6.053)", "-1.18 | -1.87 | 1.420 | 4.433", "-0.80 | -1.26 | 0.619 | 2.973", "-0.41 | -0.65 | 0.154 | 1.777", "0.00 | 0.00 | 0.000 | 0.866", "0.25 | 0.39 | 0.053 | 0.477", "0.50 | 0.79 | 0.205 | 0.208", "0.75 | 1.18 | 0.446 | 0.051", "1.00 | 1.58 | 0.769 | 0.000", "1.41 | 2.23 | 1.453 | 0.131", "1.89 | 2.98 | 2.431 | 0.584", "2.40 | 3.78 | (3.582) | 1.379", "2.96 | 4.67 | (4.786) | 2.555"]}, "repeats": {"HSE06_in_96_sites_at_one_k_point": {"level_above_valence_band_eV": 2.16, "distance_u½Å": 1.5, "relaxation_energies_eV": [1.04, 1.14], "barriers_eV": {"electron": 1.26, "hole": 0.37}, "sum_of_that_cell's_own_two_relaxation_energies_at_those_structures_eV": {"HSE06 in our DFT code": 1.535, "HSE06 in VASP 6.6.1, at 600 eV": 1.53}}}, "host_crystal": {"primitive_cell_Å": ["5.1136 0.0000 -0.0068", "0.0000 5.1816 0.0000", "-0.8647 0.0000 5.2237"], "supercell_matrix": [[-1, 2, -1], [1, 2, 1], [2, -1, -1]], "nearest_image_Å": 12.4, "means_over_directions_in_r²SCAN": {"optical_permittivity": 4.55, "static_permittivity": 17.6, "mean_longitudinal_optical_phonon_meV": 83}, "masses_of_one_band_and_valley_in_HSE06": {"electron": {"density_of_states": 1.6, "harmonic_mean": 1.3}, "hole": {"density_of_states": 3.1, "harmonic_mean": 2.7}}}, "notes_on_the_results": {"notes_with_values_in_HSE06_unless_they_name_another_method": ["Bi_Hf(0) is never the lowest charge (a negative U), by at least 0.09 eV: +1 and -1 are equal at 2.04 eV from the valence band's edge."]}, "run_times": ["HSE06 relaxation and search for lower electronic states in our DFT code, 3 runs (144 atoms): 28 to 37 s each on one H200.", "HSE06 in our DFT code: both charges' relaxations, the points of both curves, and the searches for lower electronic states, 2 runs (96 to 144 atoms): 164 to 218 s each on one H200.", "HSE06 relaxation of the perfect supercell, and band edges in the primitive cell, in our DFT code, 2 runs (96 to 144 atoms): 12 to 19 s each on one H200.", "HSE06 electron–phonon couplings with the band edges in our DFT code (144 atoms): 146 s on one H200.", "DD-r²SCAN in our DFT code: both charges' relaxations, the points of both curves, and the searches for lower electronic states (144 atoms): 277 s on one H200.", "DD-r²SCAN relaxation of the perfect supercell, and band edges in the primitive cell, in our DFT code (144 atoms): 17 s on one H200.", "HISS in our DFT code: both charges' relaxations, the points of both curves, and the searches for lower electronic states (144 atoms): 276 s on one H200.", "HISS relaxation of the perfect supercell, and band edges in the primitive cell, in our DFT code (144 atoms): 49 s on one H200.", "r²SCAN in our DFT code: both charges' relaxations, the points of both curves, and the searches for lower electronic states (144 atoms): 1,142 s on 32 vCPUs (AMD EPYC).", "r²SCAN relaxation of the perfect supercell, and band edges in the primitive cell, in our DFT code (144 atoms): 20 s on 32 vCPUs (AMD EPYC)."]}